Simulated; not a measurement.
{"formula": "TlLaSnBr6", "space_group": "P-31c", "property": "electric field gradients and quadrupole couplings", "method": {"name": "r²SCAN+rVV10", "program": "dft", "known_error": "In our tests on 74 crystals, 83 quadrupole couplings of various elements lay typically 10% from the measured ones, and within 25% four times in five, though small ones can be far off."}, "notes": ["The gradients are for atoms at rest. Vzz is the tensor's principal value of largest size. A coupling is the size of eQVzz/h, for the isotope's tabulated quadrupole moment Q (Stone, IAEA, INDC(NDS)-0833, 2021).", "Spin–orbit coupling is left out, which can move the gradients at and beside Tl and Sn. In our tests it moved some heavy elements' by next to nothing, and Bi's in Bi₂Se₃ by over half.", "We haven't compared a gradient at Tl with measurement, so the known error doesn't cover it.", "The remaining notes are on the crystal's structure and ground state.", "Without spin–orbit coupling, the gap in r²SCAN+rVV10 of a halide of Tl or Pb is typically about 10% too narrow.", "With spin–orbit coupling a gap in r²SCAN+rVV10 is usually too narrow, so it needn't be nearer the real one than the gap without."], "caution": "Some of these results are doubtful; see the notes after them.", "structure": {"cell": {"a": 7.663, "c": 13.475}, "sites": [["Tl", "2b", 0, 0, 0], ["La", "2c", "1/3", "2/3", 0.25], ["Sn", "2d", "2/3", "1/3", 0.25], ["Br", "12i", 0.0019, 0.3656, 0.1267]], "relaxed_in": "r²SCAN+rVV10", "starting_structure": "a calculated one from the Alexandria database"}, "values": {"sites": {"Tl": {"Vzz_1e21_V_per_m2": 2.6, "asymmetry": 0.0}, "La": {"Vzz_1e21_V_per_m2": 1.74, "asymmetry": 0.0, "isotope": "139La", "quadrupole_coupling_size_MHz": 8.68, "highest_NQR_line_MHz": 1.86}, "Sn": {"Vzz_1e21_V_per_m2": 0.45, "asymmetry": 0.0}, "Br": {"Vzz_1e21_V_per_m2": -10.9, "asymmetry": 0.91, "Vzz_axis": "at 79° to its shortest bond (to La)", "isotope": "79Br", "quadrupole_coupling_size_MHz": 81.4, "highest_NQR_line_MHz": 46.0}}}, "ground_state": {"method": "r²SCAN+rVV10", "program": "dft", "energy_above_hull_meV_per_atom": 81, "magnetic_order": "none"}, "notes_on_the_results": {"notes": ["By Löwdin's projections, Br's p orbital along the axis of Vzz holds 1.88 electrons, and the two across it 1.75 each on average. These counts move charge from anions to cations, so they compare only between sites with like neighbours, and to about 0.03 electron. In our tests an imbalance of under 0.2 electron followed the gradient poorly.", "Where the asymmetry is near 1, Vzz's sign and axis say little."]}, "run_times": {"this_property": ["r²SCAN+rVV10 single point with electric field gradients (18 atoms, 75 k-points): 18 s on 16 vCPUs (Intel Xeon).", "r²SCAN+rVV10 single point (18 atoms, 75 k-points): 26 s on 16 vCPUs (Intel Xeon).", "Together these used 12 vCPU-minutes."]}}